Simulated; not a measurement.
{"formula": "Cu3Au8In2", "space_group": "Cmmm", "property": "electric field gradients and quadrupole couplings", "method": {"name": "r²SCAN", "program": "dft", "known_error": "These runs use's own PAW data, which differ from the ground state's."}, "notes": ["The gradients are for atoms at rest. Vzz is the tensor's principal value of largest size. A coupling is the size of eQVzz/h, for the isotope's tabulated quadrupole moment Q (Stone, IAEA, INDC(NDS)-0833, 2021). A site's number counts its element's sites in the structure's order.", "Spin–orbit coupling is left out, which can move the gradients at and beside Au and In. In our tests it moved some heavy elements' by next to nothing, and Bi's in Bi₂Se₃ by over half."], "caution": "Some of these results are doubtful; see the notes after them.", "structure": {"cell": {"a": 7.937, "b": 15.603, "c": 3.893}, "sites": [["Cu", "2a", 0, 0, 0], ["Cu", "4h", 0.2361, 0, 0.5], ["Au", "4j", 0, 0.1226, 0.5], ["Au", "4j", 0, 0.3953, 0.5], ["Au", "8p", 0.247, 0.3839, 0], ["In", "4i", 0, 0.2545, 0]], "relaxed_in": "r²SCAN", "starting_structure": "a calculated one from the Alexandria database"}, "values": {"sites": {"Cu1": {"Vzz_1e21_V_per_m2": -0.72, "asymmetry": 0.46, "isotope": "63Cu", "quadrupole_coupling_size_MHz": 3.86, "highest_NQR_line_MHz": 1.99}, "Cu2": {"Vzz_1e21_V_per_m2": -1.91, "asymmetry": 0.04, "isotope": "63Cu", "quadrupole_coupling_size_MHz": 10.2, "highest_NQR_line_MHz": 5.08}, "Au1": {"Vzz_1e21_V_per_m2": 8.75, "asymmetry": 0.41, "Vzz_axis": "along b", "isotope": "197Au", "quadrupole_coupling_size_MHz": 116, "highest_NQR_line_MHz": 59.4}, "Au2": {"Vzz_1e21_V_per_m2": 17.0, "asymmetry": 0.62, "Vzz_axis": "along b", "isotope": "197Au", "quadrupole_coupling_size_MHz": 225, "highest_NQR_line_MHz": 119}, "Au3": {"Vzz_1e21_V_per_m2": 15.2, "asymmetry": 0.25, "Vzz_axis": "at 49° to its shortest bond (to Cu)", "isotope": "197Au", "quadrupole_coupling_size_MHz": 201, "highest_NQR_line_MHz": 102}, "In": {"Vzz_1e21_V_per_m2": -11.7, "asymmetry": 0.05, "isotope": "115In", "quadrupole_coupling_size_MHz": 219, "highest_NQR_line_MHz": 36.4}}}, "ground_state": {"method": "r²SCAN", "program": "dft", "energy_above_hull_meV_per_atom": 52, "magnetic_order": "none"}, "notes_on_the_results": {"notes": ["By Löwdin's projections in the DFT code, Au1's d orbitals hold 9.70 electrons, and dxy + dx²−y² − (dxz + dyz)/2 − dz² is 0.00, with z along the axis of Vzz; Au2's d orbitals hold 9.72 electrons, and dxy + dx²−y² − (dxz + dyz)/2 − dz² is −0.03, with z along the axis of Vzz; Au3's d orbitals hold 9.71 electrons, and dxy + dx²−y² − (dxz + dyz)/2 − dz² is −0.02, with z along the axis of Vzz. These counts move charge from anions to cations, so they compare only between sites with like neighbours, and to about 0.03 electron. A positive imbalance makes Vzz more positive, but uneven p orbitals, which aren't counted, often outweigh it.", "The gradient at Au1, Au2 and Au3 is less sure than the known error says. Those of linear gold(I) were 11 to 38% too small, and those of square-planar gold(III) up to 1.9 mm/s off, most of all where the measured one is near zero.", "At Cu1, Cu2 and In, a coarser mesh of k-points may change the gradient by up to a quarter, or by 0.04 × 10²¹ V/m² where it is small.", "The remaining notes are on the crystal's structure and ground state.", "The crystal's relaxation began in space group P2/m with 13 atoms in the primitive cell, and ended within 0.03 Å of the higher symmetry of space group Cmmm."]}, "run_times": {"this_property": ["r²SCAN single point with electric field gradients (13 atoms, 768 k-points): 93 s on 16 vCPUs (Intel Xeon).", "r²SCAN single point with electric field gradients on a coarser k-mesh as a check (13 atoms, 384 k-points): 55 s on 4 vCPUs (Intel Xeon).", "r²SCAN single point (13 atoms, 384 k-points): 79 s on 16 vCPUs (Intel Xeon).", "Together these used 50 vCPU-minutes."]}}